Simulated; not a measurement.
{"formula": "U3Pt3Sb4", "space_group": "I-43d", "property": "altermagnetism and spin splitting", "method": {"name": "r²SCAN", "program": "dft", "known_error": "Its classing of a given order agreed with a second analysis for all 137 antiferromagnets in our tests, and r²SCAN overstated the largest splitting by 40% in the one metal that we set against photoemission (Yang et al., arXiv:2405.12575)."}, "notes": ["These values belong to the calculated collinear order, which may well not be the real one, and another order would have others.", "The remaining notes are on the crystal's structure and ground state.", "A partly filled 5f shell has several states in r²SCAN, and a calculation can end in one that is up to 0.1 eV per atom above the lowest, with another gap and another ranking of the magnetic orders.", "The moments on uranium are the spins alone, without the orbital moment, which opposes the spin and is usually as large or larger. The real moments on uranium, and their order, may be quite different, or they may vanish.", "r²SCAN can choose the wrong magnetic order, or give one to a crystal that really has none."], "caution": "The crystal's structure or ground state is in some doubt; see the notes after the results.", "structure": {"cell": {"a": 9.782}, "sites": [["U", "12a", 0.375, 0, 0.25], ["Pt", "12b", 0.875, 0, 0.25], ["Sb", "16c", 0.0866, 0.0866, 0.0866]], "relaxed_in": "r²SCAN", "starting_structure": "a calculated one from the Materials Project"}, "values": {"is_altermagnet": true, "largest_spin_moment_within_a_sphere_μB": 2.14, "wave_type": "d", "mean_splitting_in_the_top_1_eV_of_filled_states_eV": 0.019, "mean_splitting_in_the_bottom_1_eV_of_empty_states_eV": 0.015, "largest_splitting_in_those_filled_states_eV": 0.108, "is_clearly_below_other_sorts_of_order": false, "best_other_order_less_best_altermagnet_meV_per_magnetic_atom": 0.2}, "ground_state": {"method": "r²SCAN", "program": "dft", "energy_above_hull_meV_per_atom": 0, "magnetic_order": "antiferromagnetic"}, "notes_on_the_results": {"notes": ["In the calculated order, spins are opposed in 2/3 of the U–U pairs at 4.58 Å and in 1/3 at 5.47 Å. The real crystal's pattern can be another.", "It is an altermagnet, of d-wave type. No translation or inversion takes one spin's atoms to the other's, but a glide reflection does. So the two spins' bands are split, with a sign that changes across two surfaces through Γ. Of the orders that were searched, the best that isn't an altermagnet lies 1.8 meV per U higher. The two oppose about the same shares of the near pairs of spins, so a list of orders by those shares may show them as one. An order that alternates from cell to cell is no altermagnet. For each of the 4 distinct ways to double the cell, the one that is most like this order was also run, with no atom moved from this order's own relaxed structure. The lowest of those, which alternates across the (110) planes, lies within 1 meV per U of it, which is too close to rank. The energy that is given for the best other order counts the lowest of the doubled cells too.", "The splittings leave out spin–orbit coupling, and are between each band and the same band of the other spin at its k-point. A mean splitting is over a mesh of 251 k-points that is skewed to keep off the planes where symmetry allows no splitting. The largest splitting found in the top 1 eV of the filled states is 0.11 eV, between −0.70 and −0.59 eV from the valence top, at a point near k = (0.43, 0.19, 0.02). Bands are paired in order of energy, which understates a splitting where they cross. Here k is in the reciprocal axes of the conventional cell.", "The remaining notes are on the crystal's structure and ground state.", "In its magnetic order, a distortion shifts atoms by up to 0.02 Å, which is averaged out in the structure that is given.", "The ground state's band edges weren't searched for again with spin–orbit coupling, so its gap with that may be too wide.", "Without spin–orbit coupling, a narrow gap in r²SCAN of a compound of Sb, Te, Hg or Tl can be too wide as well as too narrow."]}, "run_times": {"this_property": ["r²SCAN single point with band energies (20 atoms, 128 k-points, bands at 125 k-points, spin-polarised): 3.9 min on 16 vCPUs (AMD EPYC).", "r²SCAN single point, 5 runs (spin-polarised): from 89 s (20 atoms, 4×4×4 k-mesh) to 7.7 min (40 atoms, 32 k-points) on 16 vCPUs (AMD EPYC), summing to 18 min.", "Together these used 6.0 vCPU-hours."]}}